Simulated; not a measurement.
{"formula": "CaAg2Ge2", "space_group": "I4/mmm", "property": "electric field gradients and quadrupole couplings", "method": {"name": "r²SCAN", "program": "dft", "known_error": "In our tests on 74 crystals, 83 quadrupole couplings of various elements lay typically 10% from the measured ones, and within 25% four times in five, though small ones can be far off."}, "notes": ["The gradients are for atoms at rest. Vzz is the tensor's principal value of largest size. A coupling is the size of eQVzz/h, for the isotope's tabulated quadrupole moment Q (Stone, IAEA, INDC(NDS)-0833, 2021)."], "caution": "Some of these results are doubtful; see the notes after them.", "values": {"sites": {"Ca": {"Vzz_1e21_V_per_m2": 0.83, "asymmetry": 0.0, "Vzz_axis": "along c", "isotope": "43Ca", "quadrupole_coupling_size_MHz": 0.816, "highest_NQR_line_MHz": 0.175}, "Ag": {"Vzz_1e21_V_per_m2": -1.24, "asymmetry": 0.0}, "Ge": {"Vzz_1e21_V_per_m2": 1.44, "asymmetry": 0.0, "isotope": "73Ge", "quadrupole_coupling_size_MHz": 6.84, "highest_NQR_line_MHz": 1.14}}}, "structure": {"cell": {"a": 4.313, "c": 10.952}, "sites": [["Ca", "2a", 0, 0, 0], ["Ag", "4d", 0, 0.5, 0.25], ["Ge", "4e", 0, 0, 0.3907]], "relaxed_in": "r²SCAN", "starting_structure": "a measured one from the Crystallography Open Database"}, "ground_state": {"method": "r²SCAN", "program": "dft", "energy_above_hull_meV_per_atom": 15, "magnetic_order": "none"}, "notes_on_the_results": {"notes": ["At Ag and Ge, a coarser mesh of k-points may change the gradient by up to a quarter, or by 0.04 × 10²¹ V/m² where it is small."]}, "run_times": {"this_property": ["r²SCAN single point with electric field gradients, 2 runs (5 atoms): 16 s (1,944 k-points) and 17 s (4,000 k-points) on 4 vCPUs (AMD EPYC)."]}}